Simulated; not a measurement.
{"formula": "Sr4Ta2O9", "space_group": "P6_3/m", "property": "point defect", "of": {"defect": "interstitial Sr"}, "method": {"name": "r²SCAN supercell at one k-point, searched from several starting structures in PBEsol, corrected for its size, and set against HSE06's band edges", "program": "VASP 6.6.1, with our DFT code for the band edges and the permittivity, and pydefect 0.10.1 for the correction"}, "notes": ["Charges from +2 to 0 were calculated, in a supercell of 90 atoms whose images lie 10.2 Å apart. There, at one mean-value k-point, away from Γ, VASP relaxed seven defect structures with PBEsol, and then, with r²SCAN, the best at each charge that the defect held. A relaxation stops, often at its first step in the second functional, once it is predicted to gain under 4 meV more in the first or 8 meV in the second, and that gain is counted. One that runs out of steps may have up to 50 meV left. The size correction (after Kumagai and Oba) uses a static permittivity of 15 to 24 by axis.", "Only its likeliest places were calculated, so a lower one may have been missed. Only the nearest neighbours are listed, so longer bonds may be left out. In such a compound of Ta, HSE06's gap may be too wide as well as too narrow, and the levels' depths err with it. The edges' error also passes into the formation energies of charged states, and of those with a shallow or localised carrier.", "The remaining notes are on the crystal's structure and ground state.", "In a wide-gap oxide of Ti, V, Nb, Ta, Mo or W, the gap in r²SCAN is typically 0 to 15% below the measured edge of absorption, by our tests."], "caution": "Some of these results are doubtful; see the notes after them.", "values": {"host_band_gap_eV": 5.89, "stable_charges": [2, 1, 0], "further_charges_may_be_stable": true, "transition_levels": [{"charges": "+2/+1", "above_valence_band_eV": 3.81, "below_conduction_band_eV": 2.07, "kind": "electron localised at the defect"}, {"charges": "+1/0", "above_valence_band_eV": null, "below_conduction_band_eV": null}], "formation_energy_with_fermi_level_at_valence_band_top_eV": {"+2": -6.21, "+1": -2.4, "0": 2.56}, "formation_energy_with_fermi_level_in_mid_gap_eV": -0.33, "growth_for_these_energies": {"favours_the_defect": "most", "chemical_potentials_from_elements_at_0_K_eV": {"Sr": -1.11}, "in_equilibrium_with": ["elemental Ta", "solid Sr₆Ta₂O₁₁ (structure by analogy)", "solid Sr₅Ta₄O₁₅ from the Materials Project"]}, "opposite_growth": {"chemical_potentials_from_elements_at_0_K_eV": {"Sr": -4.96}, "in_equilibrium_with": ["O₂ gas at 1000 K and 1 bar", "solid Sr₆Ta₂O₁₁ (structure by analogy)", "solid Sr₅Ta₄O₁₅ from the Materials Project"], "adds_to_formation_energy_eV": 3.86}, "unpaired_electrons": {"+2": 0, "+1": 1, "0": 0}, "capture_of_a_carrier": {"charge_before": 1, "captures": "hole", "zero_phonon_line_eV": 3.81, "relaxation_energy_eV": 1.1, "mean_phonon_energy_meV": 65, "huang_rhys_factor": 16.8, "classical_barrier_to_nonradiative_capture_eV": 1.68, "emission_peak_if_radiative_eV": 2.72, "emission_width_at_300_K_eV": 0.68}}, "structure": {"cell": {"a": 5.885, "c": 15.69}, "sites": [["Sr", "2a", 0, 0, 0.25], ["Sr", "2b", 0, 0, 0], ["Sr", "4f", "1/3", "2/3", 0.1375], ["Ta", "4f", "1/3", "2/3", 0.6548], ["O", "6h", 0.4495, 0.04, 0.25], ["O", "12i", 0.0823, 0.3506, 0.6029]], "relaxed_in": "r²SCAN", "starting_structure": "a calculated one from the Alexandria database"}, "ground_state": {"method": "r²SCAN", "program": "our DFT code", "energy_above_hull_meV_per_atom": 7, "magnetic_order": "none"}, "notes_on_the_results": {"notes": ["Aligned by the mean electrostatic potential, HSE06's valence-band top lies 0.75 eV below r²SCAN's, and its conduction-band bottom 0.26 eV above r²SCAN's, whose gap is 4.88 eV with the supercell's settings. These values leave out spin–orbit coupling, which narrows the ground state's gap by 0.03 eV. Unless it is said below, a deep level stays put while those edges move, so its depth changes by that edge's shift.", "At the level (+2/+1) the electron is localised on a pair of Ta that were 2.89 Å apart. Its energy is taken from the orbital that it fills, in the distorted cell with that orbital empty, since r²SCAN would spread it out, and moves with the conduction-band bottom from r²SCAN to HSE06. The level (+1/0) isn't settled, since if the localised electron comes out too deep, it comes out too near the conduction band. The crossing (+2/0) doesn't depend on that, and lies 4.39 eV above the valence-band top.", "At a charge of +2, it has 6 O at 2.47 to 2.55 Å, 1 Sr at 2.91 Å and 1 Ta at 3.00 Å, and 2 Sr atoms have moved 1.0 to 1.2 Å away from it. At a charge of 0, it has 6 O at 2.47 to 2.59 Å, 1 Ta at 2.90 Å and 1 Sr at 2.99 Å, and one Sr atom has moved 1.5 Å away from it. At a charge of +1 the defect has the localised electron. It is shared by two Ta, which close from 2.89 to 2.73 Å and hold 44% and 24% of its orbital.", "From its element at 0 K, whatever else that would form, it costs 1.11 eV less.", "At a charge of +1 the defect can capture a hole from the valence-band top, which frees 3.81 eV. The atoms then move, by 3.0 amu^½ Å in mass-weighted distance, and give 1.10 eV to phonons, so the emission peaks at 2.72 eV. Of that relaxation, 0.28 eV is the correction for the cell's size, mostly for the ions' polarisation beyond it. The motion and its forces are only those within the cell. By the forces that set off that motion, the phonons' mean energy is 65 meV, and so the Huang–Rhys factor is 17. That makes the band 0.63 eV wide at half its height in the cold, and 0.68 eV at 300 K. The two states' parabolas cross 1.7 eV up, which is the classical barrier to capture without light. Any error in HSE06's gap passes into these energies. Stiff modes rule the phonons' mean energy, so the Huang–Rhys factor is a lower bound. The hole is taken from its band's edge, though by this method it first traps itself in this crystal, by 0.87 eV, which would lower the zero-phonon line by as much. In our tests in GaN, this method's emission peaks were 0.15 to 0.9 eV too low.", "No run was made at a negative charge, since the search stops where PBEsol shows no level of the defect's own for more electrons, so such a state isn't ruled out.", "By this method an electron also traps itself in the perfect crystal, by 0.85 eV, so no more than the rest of its depth binds it to the defect.", "These numbers aren't settled, and are only for information. Counted from the valence-band top, the runs put the level (+1/0) at 4.96 eV.", "O₂ is taken as no richer than at 1000 K and 1 bar, and all else is at 0 K. With the Fermi level less than 3.11 eV above the valence-band top its energy is below zero, so it would form until it had pushed the Fermi level back.", "The remaining notes are on the crystal's structure and ground state.", "The crystal lies 7 meV per atom above another structure of this formula, one from Alexandria in space group P2_1/c."], "on_the_method": {"known_error": "This sort of defect wasn't checked systematically, but donors' levels deeper than 0.1 eV were 0.4 eV from measured ones on average, and anion vacancies' 0.6 eV; formation energies were 0.5 eV off for Schottky and Frenkel pairs, nearly all in halides, and a like calculation of neutral oxygen vacancies was 0.8 eV off."}}, "run_times": {"this_property": ["Our DFT code, HSE06 single point with band energies (30 atoms, 32 k-points, bands at 2 k-points): 2.7 min on 16 vCPUs (AMD EPYC).", "Our DFT code, r²SCAN single point with band energies (30 atoms, 50 k-points, bands at 4 k-points): 17 s on 4 vCPUs (AMD EPYC).", "Our DFT code, r²SCAN DFPT Γ-point phonons, permittivity and Born charges with their ground state (30 atoms, 32 k-points, further k-points of its own for the field's response): 62 s on 16 vCPUs (AMD EPYC).", "pydefect, finite-size charge corrections, 11 runs: 2 to 6 s each on 4 vCPUs (AMD EPYC), summing to 33 s.", "Its runs, timed or not, include those on the perfect crystal, and any on an element, but not those behind its hull of competing phases."]}}